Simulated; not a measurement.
{"formula": "Y6ZnGa2", "space_group": "Immm", "property": "relaxed structure and formation energy", "method": {"name": "r²SCAN", "program": "dft", "known_error": "On alloys and other crystals with few anions or none in our tests, it missed measured formation enthalpies by 0.05 eV per atom and volumes by 1.5% on average. Its competing phases and elements may have used any of our builds. Put on one zero, their energies agreed within 0.13 meV per atom in nine of ten, but about one magnetic run in fifty ended in another state."}, "notes": ["A learned potential took the relaxation's first steps, and DFT finished it. No distortion of lower symmetry was looked for, except any that an order of spins or orbitals brings, so the crystal may be unstable against one.", "The hull is built from a list of measured and predicted phases of these elements, in the same method. Most of those were relaxed by a learned potential and then loosely by DFT, which in a few left the potential's cell as it was.", "In our tests the cohesive energies of 22 transition metals missed by 0.4 eV per atom on average, and a compound carries its elements' errors in proportion.", "The states at the Fermi level are averaged over about 0.1 eV.", "A label such as Y1 counts that element's sites, in the structure's order.", "The formation energy is relative to hcp Y (ferromagnetic in r²SCAN, unlike the real metal; the moments lower that metal by about 40 meV per Y atom), hcp Zn and α-Ga.", "Our list of phases has no other structure of this formula, so none was compared."], "values": {"formation_energy_eV_per_atom": -0.43, "energy_above_hull_meV_per_atom": 24, "cohesive_energy_eV_per_atom": 3.97, "band_gap_eV": 0.0, "states_at_fermi_level_per_eV_per_atom": 0.56, "unenhanced_sommerfeld_coefficient_mJ_per_K2_per_mol_of_atoms": 1.31, "density_g_per_cm3": 5.05, "volume_Å3_per_atom": 26.97, "magnetic_order": "none", "dimensions_of_bonding": 3, "is_polar": false, "nearest_neighbours_Å": {"Ga–Ga": 2.51, "Y–Ga": 2.88, "Y–Zn": 3.13}, "neighbours": {"Y1": "3 Ga (1 at 2.88 and 2 at 3.04 Å), 1 Zn at 3.41 Å and 10 Y at 3.53 to 3.88 Å", "Y2": "2 Ga at 2.95 and 3.28 Å, 2 Zn at 3.16 and 3.27 Å and 9 Y at 3.53 to 3.76 Å", "Y3": "3 Ga (2 at 3.06 and 1 at 3.10 Å), 2 Zn at 3.13 and 3.81 Å and 9 Y at 3.44 to 3.80 Å", "Zn1": "8 Y (4 at 3.13 and 4 at 3.16 Å)", "Zn2": "12 Y (4 at 3.27, 4 at 3.41 and 4 at 3.81 Å) [icosahedron]", "Ga1": "1 Ga at 2.91 Å and 8 Y (2 at 2.95, 4 at 3.04 and 2 at 3.10 Å)", "Ga2": "1 Ga at 2.51 Å and 8 Y (2 at 2.88, 4 at 3.06 and 2 at 3.28 Å)"}, "shortest_distances_of_other_pairs_Å": {"Zn–Ga": 3.38}, "lowest_mixture_of_other_formulas": [{"formula": "Y3Ga2", "space_group": "I4/mcm", "share_of_atoms": 0.556, "formation_energy_eV_per_atom": -0.653, "structure_is_from": "the Materials Project"}, {"formula": "Y2Zn", "space_group": "Pnma", "share_of_atoms": 0.333, "formation_energy_eV_per_atom": -0.273, "structure_is_from": "OQMD"}, {"formula": "Y", "share_of_atoms": 0.111}], "energy_above_that_mixture_meV_per_atom": 24}, "structure": {"cell": {"a": 9.67, "b": 9.625, "c": 10.433}, "sites": [["Y", "8l", 0, 0.2986, 0.3238], ["Y", "8m", 0.1943, 0, 0.2439], ["Y", "8n", 0.1781, 0.2719, 0], ["Zn", "2a", 0, 0, 0], ["Zn", "2c", 0.5, 0.5, 0], ["Ga", "4e", 0.3493, 0, 0], ["Ga", "4j", 0.5, 0, 0.3797]], "relaxed_in": "r²SCAN", "before_relaxation": {"source": "a calculated one from the Alexandria database", "space_group": "Immm", "cell": {"a": 9.636, "b": 9.686, "c": 10.417}, "sites": [["Y", "8l", 0, 0.2957, 0.3233], ["Y", "8m", 0.1949, 0, 0.2453], ["Y", "8n", 0.178, 0.2713, 0], ["Zn", "2a", 0, 0, 0], ["Zn", "2c", 0.5, 0.5, 0], ["Ga", "4e", 0.3513, 0, 0], ["Ga", "4j", 0.5, 0, 0.3782]]}}, "notes_on_the_results": {"notes": ["The relaxed crystal is itself among the listed phases, one from Alexandria.", "No lower state came from starting with parallel or opposed spins."]}, "run_times": {"relaxation_and_ground_state": ["The learned potential PET-MAD, first guess at the structure, which DFT may not use (18 atoms): 10 s on 4 vCPUs (AMD EPYC).", "r²SCAN single point, 2 runs (18 atoms): 15 s (4×4×4 k-mesh, light settings) and 26 s (3×3×3 k-mesh, spin-polarised) on 4 vCPUs (AMD EPYC).", "r²SCAN single point, 10 runs (18 atoms): from 9 s to 66 s (both of those: 4×4×4 k-mesh, spin-polarised, light settings) on 16 vCPUs (AMD EPYC), summing to 3.9 min.", "r²SCAN relaxation (18 atoms, 96 k-points, 6 steps): 18 s on 16 vCPUs (AMD EPYC).", "r²SCAN single point with band energies (18 atoms, 96 k-points, bands at 107 k-points): 28 s on 16 vCPUs (AMD EPYC).", "Together these used 78 vCPU-minutes."]}}